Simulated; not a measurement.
{"formula": "CaAu2Si", "space_group": "Cmcm", "property": "optical response and colour of a metal", "method": {"name": "r²SCAN", "program": "dft", "known_error": "In our tests on 21 metals, its reflectance near 633 nm missed the measured one by 4 percentage points in the median, but by 19 to 28 in copper, TiN and AuAl₂, and in an earlier test by 38 in VN."}, "notes": ["The spectrum is that of independent particles, without local fields or spin–orbit coupling. The free electrons' damping isn't calculated, but taken as 0.1 eV. The transitions between bands are smeared by 0.1 eV, and their lifetimes, which would smooth peaks and dips, are left out.", "A reflectance is a flat surface's at normal incidence, and the colour is that of its mirror reflection in daylight. They and ε are means over polarisations. The film is free-standing and has that mean ε, and the sunlight is AM1.5G. The sphere is far smaller than the wavelength, and a value for a range is a mean over photon energy. The dip is the lowest clear local minimum from 390 to 750 nm, and its place is only rough.", "r²SCAN puts the filled d bands of Au too high, so any transitions from them begin too low, in a true metal by some tenths of an eV.", "The lowest plasmon is taken as the first energy at which ε₁ rises through zero with an ε₂ under 2, or under 5 if that zero is sharp. The strongest peak of energy loss can lie far higher. Over 8 eV ε₁ often grazes zero, so the plasmon can be many eV wide, and another zero could have counted. Its energy hasn't been tested against measurement."], "values": {"unscreened_plasma_energy_of_free_electrons_eV": 5.29, "least_unscreened_plasma_energy_over_polarisations_eV": 4.9, "polarisation_of_plasmon_and_onset": "along b", "lowest_plasmon_eV": 12.44, "interband_onset_eV": null, "reflectance_percent": {"450 nm": 54, "550 nm": 48, "633 nm": 49, "650 nm": 52}, "permittivity_at_633_nm": {"ε1": -3.4, "ε2": 9.2}, "dip_in_reflectance": {"wavelength_nm": 600, "reflectance_percent": 47}, "interband_ε2": {"0.5 eV": 86, "0.75 eV": 40, "1 eV": 21, "1.25 eV": 12, "1.5 eV": 11, "2 eV": 9.0, "3 eV": 7.9, "5 eV": 5.8}, "plasmonic_quality_−ε1/ε2_at_633_nm": 0.37, "colour_CIELAB": {"L*": 75, "a*": 2, "b*": -4, "C*": 5}, "sunlight_absorbed_by_an_opaque_piece_percent": 36, "daylight_through_a_10_nm_film_percent": 39, "width_of_hyperbolic_range_eV": 0.0, "absorption_of_a_small_sphere_in_water_um2_per_um3": {"400 to 700 nm": 26, "700 to 1350 nm": 7.2}, "mean_interband_ε2_from_800_to_2500_nm": 29}, "structure": {"cell": {"a": 4.203, "b": 18.341, "c": 4.327}, "sites": [["Ca", "4c", 0, 0.1052, 0.25], ["Au", "4c", 0, 0.4546, 0.25], ["Au", "4c", 0, 0.7487, 0.25], ["Si", "4c", 0, 0.3246, 0.25]], "relaxed_in": "r²SCAN", "starting_structure": "a calculated one from the Alexandria database"}, "ground_state": {"method": "r²SCAN", "program": "dft", "energy_above_hull_meV_per_atom": 38, "magnetic_order": "none"}, "notes_on_the_results": {"notes": ["The free electrons' plasma energy is 5.29 eV (4.9 along a, 5.8 along b and 5.1 along c). The plasmon is given for light polarised along b, where the crystal conducts best. That polarisation's ε₁ first rises through zero at 3.41 eV, but with an ε₂ of 4.3 that is too damped to count as a plasmon. With such a loss a zero counts only if its width is under a fifth of its energy, and this one's width is 1.37 eV. The lowest zero that is sharp, or has little loss, is the plasmon at 12.44 eV.", "Up to 8 eV, the mean ε₂ of the transitions between bands has local peaks of 12 at 2.7 eV and 6.8 at 4.6 eV. For light polarised along b, the ε₂ of the transitions between bands is already over 1 at 0.3 eV, the lowest energy that is looked at, so no onset is given. A clear window, in which it stays under 1 just above the plasmon, is looked for only where the plasmon lies under 5 eV.", "At 633 nm, by axis, ε is −0.25 + 6.3i along a, −8.7 + 10i along b and −1.2 + 11i along c. Depending on the polarisation, it reflects 36% along a, 65% along b and 46% along c, a contrast of 29 points.", "Between 0.5 and 5 eV, a small sphere of it in water absorbs with its most prominent peak at 3.40 eV, where its cross-section for each volume is 58 μm² per μm³ and ε is −4.1 + 5.8i for the polarisation that absorbs most. The sphere's plasmon needs ε₁ near −3.5 and a small ε₂.", "From 3.42 eV to 5.54 eV, ε₁ is negative for one polarisation and positive for another, and that is the widest of several such stretches. But to count as hyperbolic it has to be larger in size than ε₂ in both, and no such range is 0.05 eV wide. Within that stretch it comes nearest at 4.82 eV, where ε is 2.4 + 6.4i along a, −2.8 + 7.5i along b and 0.25 + 5.2i along c."]}, "run_times": {"this_property": ["r²SCAN single point with independent-particle optics (8 atoms, 360 k-points, 180-point k-mesh for the optics, 112 bands, k·p interpolation between the k-points): 70 s on 4 vCPUs (AMD EPYC)."]}}